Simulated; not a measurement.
{"formula": "Pr2H2I3Br", "space_group": "P3m1", "property": "effective masses", "method": {"name": "r²SCAN+rVV10 without spin–orbit coupling or phonons, as the bare bands' conductivity masses, averaged over each edge's carriers at 300 K", "program": "Our DFT code and BoltzTraP2 26.3.1", "known_error": "We have no test with 4f electrons in the core, and in our tests against HSE06 with spin–orbit coupling, r²SCAN's mean masses were 8% off for the electrons of 12 semiconductors and 13% off for the holes of nine, which were mostly too light."}, "notes": ["A carrier's mass is the harmonic mean over directions.", "The distance to the next band is the least at one k-point, among the states within 0.1 eV of the edge.", "Spin–orbit coupling on its heavy atoms can change the masses markedly.", "Real 4f levels, which are left out, can lie within the gap, and then take the place of a band edge.", "Coordinates of k are in the reciprocal axes of the conventional cell.", "The remaining notes are on the crystal's structure and ground state.", "Pr is calculated as trivalent, with its 4f electrons held in the core, so their moment and levels are left out. Its PAW file is pslibrary's, regenerated with an added f projector that was set by agreement with VASP.", "The gap in r²SCAN+rVV10 is usually too narrow, but the 4f levels that are left out, above all Pr's and Tb's, can really lie inside a wide gap, and make the real one narrower still.", "With spin–orbit coupling a gap in r²SCAN+rVV10 is usually too narrow, so it needn't be nearer the real one than the gap without.", "The ground state's values with spin–orbit coupling are our DFT code's without it, plus the changes that VASP finds in r²SCAN, since our DFT code can't add it with our PAW files that hold 4f electrons in the core."], "caution": "The crystal's structure or ground state is in some doubt; see the notes after the results.", "structure": {"cell": {"a": 4.119, "c": 15.178}, "sites": [["Pr", "1a", 0, 0, 0], ["Pr", "1a", 0, 0, 0.4842], ["H", "1b", "1/3", "2/3", 0.4863], ["H", "1c", "2/3", "1/3", 0.9999], ["I", "1b", "1/3", "2/3", 0.1439], ["I", "1b", "1/3", "2/3", 0.8559], ["I", "1c", "2/3", "1/3", 0.6288], ["Br", "1c", "2/3", "1/3", 0.3584]], "relaxed_in": "r²SCAN+rVV10", "starting_structure": "a calculated one from the Open Quantum Materials Database"}, "values": {"electron_mass_mₑ": 1.1, "electron_masses_by_direction_mₑ": {"in the ab plane": 1.4, "along c": 0.76}, "electron_density_of_states_mass_mₑ": 4.5, "effective_density_of_conduction_states_at_300_K_per_cm3": 2.4e+20, "conduction_bottom_at": "near k = (0.11, 0.12, 0.01)", "distance_to_the_next_conduction_band_eV": 0.2, "hole_mass_mₑ": 1.6, "hole_masses_by_direction_mₑ": {"in the ab plane": 1.4, "along c": 2.0}, "hole_density_of_states_mass_mₑ": 2.3, "effective_density_of_valence_states_at_300_K_per_cm3": 8.9e+19, "valence_top_at": "near k = (0.03, 0.01, 0)", "distance_to_the_next_valence_band_eV": 0.16}, "ground_state": {"method": "r²SCAN+rVV10", "program": "our DFT code", "energy_above_hull_meV_per_atom": 3, "magnetic_order_without_4f_moments": "none"}, "notes_on_the_results": {"notes": ["The remaining notes are on the crystal's structure and ground state.", "The ground state's band edges weren't searched for again with spin–orbit coupling, so its gap with that may be too wide."]}, "run_times": {"this_property": ["Our DFT code, r²SCAN+rVV10 single point with band energies, 2 runs (8 atoms, 72 k-points): 8 s (bands at 2 k-points) and 15 s (bands at 36 k-points) on 4 vCPUs (Intel Xeon).", "Our DFT code, r²SCAN+rVV10 single point with band energies, 4 runs (8 atoms, 72 k-points): from 10 s (bands at 257 k-points) to 16 s (bands at 320 k-points) on 16 vCPUs (Intel Xeon), summing to 51 s.", "BoltzTraP2, band interpolation and Boltzmann transport (8 atoms, 12 bands, 396 irreducible k-points): 7 s on 4 vCPUs (AMD EPYC).", "Together these used 16 vCPU-minutes."]}}